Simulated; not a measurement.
{"formula": "MnNbMoO6", "space_group": "P4_2nm", "property": "orbital make-up of the electronic states", "method": {"name": "r²SCAN+U (U = 1.7 eV on Mn and 2.7 eV on Mo), with Löwdin's projections of the states", "program": "our DFT code", "known_error": "In our tests on eleven compounds of Cr to Ni, VASP's U, which acts on other orbitals than our DFT code's, gave the d states 1 to 9 points more of the valence edge, in one made the lowest empty state another band's, and moved the d states' centre up by up to 0.4 eV and the anion's p down by up to 0.6 in the five where those were compared, while another choice of orbitals often changes a share by 10 to 60% of itself."}, "notes": ["Our DFT code projects the states on free atoms' orbitals, made orthogonal by Löwdin's method, and our own script averages over energy, so counts and shares are approximate.", "A shell's centre is the mean energy of the middle 80% of its filled states, over all its element's atoms, and its marks are the means around their 10% and 90% points. Its count includes its share of the bonds, so a formally empty shell has one too.", "What a shell has below the lowest energy that is counted, as in the 2s bands of N, O and F, is left out, so its count can be short.", "Energies are from the valence-band top, and states are counted down to −12 eV. A shell may have gaps between its marks, so its centre is a mean and needn't be a level. Weight in a distant band can pull a mark far out, and the centre too.", "The U lowers the filled states of the shell that it acts on and raises the empty ones, so these figures depend on its size.", "The shares of the highest filled and the lowest empty state are means over any states that are degenerate with them. Those within 0.3 eV can differ, since a flatter band nearby can outweigh that state.", "The rest of the states lies in shells that aren't named, such as most elements' outer s, or in no orbital, as between the atoms. Most metals' empty p shells aren't projected on, so their neighbours' counts and shares take in part of that weight.", "The remaining notes are on the crystal's structure and ground state.", "The gap in r²SCAN+U may be too narrow, but a U on Mo or W can also open a gap in a crystal that is really a metal.", "r²SCAN+U can choose the wrong magnetic order, or give one to a crystal that really has none."], "caution": "The crystal's structure or ground state is in some doubt; see the notes after the results.", "structure": {"cell": {"a": 4.697, "c": 9.436}, "sites": [["Mn", "2a", 0, 0, 0], ["Nb", "2a", 0, 0, 0.3413], ["Mo", "2a", 0, 0, 0.6666], ["O", "4c", 0.1898, 0.1898, 0.499], ["O", "4c", 0.2081, 0.2081, 0.8225], ["O", "4c", 0.215, 0.215, 0.1787]], "relaxed_in": "r²SCAN+U (U = 1.7 eV on Mn and 2.7 eV on Mo)", "starting_structure": "a calculated one from the Alexandria database"}, "values": {"filled_shells": {"Mn 3d": {"electrons_per_atom": 5.1, "centre_eV": -2.74, "lower_mark_eV": -5.5, "upper_mark_eV": -0.6}, "Nb 4d": {"electrons_per_atom": 2.5, "centre_eV": -5.27, "lower_mark_eV": -6.9, "upper_mark_eV": -2.5}, "Mo 4d": {"electrons_per_atom": 3.5, "centre_eV": -4.75, "lower_mark_eV": -7.0, "upper_mark_eV": -0.8}, "O 2p": {"electrons_per_atom": 4.9, "centre_eV": -4.08, "lower_mark_eV": -6.4, "upper_mark_eV": -1.9}}, "shares_within_0.3_eV_of_the_valence_band_top_percent": {"Mn 3d": 50, "O 2p": 34, "Mo 4d": 6, "Nb 4d": 4, "the rest": 6}, "shares_within_0.3_eV_of_the_conduction_band_bottom_percent": {"Mo 4d": 51, "O 2p": 23, "Nb 4d": 20, "Mn 3d": 3, "the rest": 4}, "shares_of_the_highest_filled_state_percent": {"Mn 3d": 52, "O 2p": 36, "Nb 4d": 3, "Mo 4d": 3, "the rest": 6}, "shares_of_the_lowest_empty_state_percent": {"Mo 4d": 51, "Nb 4d": 24, "O 2p": 19, "Mn 3d": 4, "the rest": 3}}, "ground_state": {"method": "r²SCAN+U", "program": "our DFT code", "energy_above_hull_meV_per_atom": 52, "magnetic_order": "antiferromagnetic"}, "notes_on_the_results": {"notes": ["The remaining notes are on the crystal's structure and ground state.", "The electrons with a U may settle in several states, and this is the lowest that a search found in this cell."]}, "run_times": {"this_property": ["Our DFT code, r²SCAN+U single point with density of states (36 atoms, 5×5×5 k-mesh, 9×9×9 k-mesh for the density of states, spin-polarised): 2.2 min on 16 vCPUs (AMD EPYC)."]}}